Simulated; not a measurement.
{"material": "amorphous Hf₀.₇Sm₀.₃O₁.₈₅ on 4H-SiC", "family": "amorphous insulators on GaN and silicon carbide", "design": {"channel": "4H-SiC", "host": "Hf", "guest": "Sm", "share": 0.3, "nitrogen": 0}, "what": "one periodic stack of amorphous Hf₀.₇Sm₀.₃O₁.₈₅ and 4H-SiC(0001), with two interfaces", "formula": "Hf23Sm10C120H24O73Si120", "method": "Quenched from the melt with the learned potential PET-MAD, and partly relaxed in r²SCAN (our DFT code) with the channel's inner planes held. The barriers use this stack's line-up, HSE06 edges for the channel, and dielectric-dependent PBE0 edges for the vibrating glass. The channel is two mirrored halves, whose backs are capped with hydrogen and face each other across a gap.", "check_against_measurements": {"summary": "Barriers for holes were compared with 18 photoemission values from three groups, mostly of simple oxides on GaN. A change of insulator within one group's values was 0.63 eV off, against 1.03 eV for predicting no change, but among the metal oxides alone it was hardly better than predicting no change. Barriers for electrons failed the same check (1.6 eV off, no better than no change), and oxynitrides, the interface's own dipole and the other properties are unchecked.", "properties": {"barrier for holes": {"bar": "missed, with an error in a change of 0.63 eV, where 0.5 was allowed and predicting no change gives 1.03", "least_change_taken_as_resolved": "0.65 eV"}}, "failed": {"barrier for electrons": "an error in a change of 1.63 eV, against a bar of 0.50 and 1.60 for predicting no change"}}, "known_limit": "Against 12 measured cases on GaN and SiC, ten of this method's conduction edges were within about 0.8 eV, as often high as low. MgO's was about 3 eV too low, and that of an oxide of Al and Ti 1.5 eV too high. So a change in the barrier for electrons between insulators was no better than predicting none. Where our DFT code holds a lanthanide's 4f shell in the core, it uses pslibrary's PAW files with an added f projector. That projector was set by agreement with VASP, so a repeat in VASP isn't wholly independent.", "caveats": ["The learned potential treated Sm as Y. DFT has Sm with its 4f shell in the core, so the edges leave out any 4f levels.", "By our own rule, a cell is partly crystallised if its cations' strongest Bragg peak is over half a perfect crystal's. Glassy ones have 0.15 to 0.4 of it, and some lie between.", "The hybrid's gaps of these glasses can miss those of real films by about 2 eV either way. Silica's is 9.9 eV against a measured 8.9 (Afanas'ev and Stesmans, 2000), and MgO's barriers on GaN are 2.3 eV for holes and 0.1 for electrons, against a measured 1.2 and 2.8 (Supardan and colleagues, 2019)."], "against_photoemission": "This very pair wasn't compared. In the check's HfO₂ on 4H-SiC, the insulator's conduction edge over the channel's valence edge is 0.23 eV above one group's measured value, and the barrier for holes is 0.57 eV above one group's measured value. This design may miss by another amount.", "quench_ps": 13.8, "partly_crystallised": false, "strongest_bragg_peak_of_the_cations": 0.333, "barriers_ev": {"electrons": 0.8, "holes": 2.099}, "r2scan_gap_at_one_k_point_ev": 2.971, "largest_force_left_ev_angstrom": 0.112, "structure_from_learned_potential": {"lattice_angstrom": [[9.228, 5.328, 0.0], [-9.228, 5.328, 0.0], [0.0, 0.0, 43.984]], "sites_fractional": [["Si", 0.9986, 0.4956, 0.6236], ["Si", 0.1669, 0.8274, 0.6235], ["Si", 0.9967, 0.9984, 0.6228], ["Si", 0.1626, 0.3258, 0.6222], ["Si", 0.3261, 0.6563, 0.6234], ["Si", 0.3339, 0.1621, 0.6243], ["Si", 0.4979, 0.4995, 0.6239], ["Si", 0.6623, 0.8331, 0.6224], ["Si", 0.4964, 0.9977, 0.6229], ["Si", 0.6688, 0.3374, 0.6234], ["Si", 0.8273, 0.6688, 0.6236], ["Si", 0.8292, 0.1618, 0.6238], ["C", 0.1636, 0.6609, 0.6087], ["C", 0.3308, 0.9963, 0.6085], ["C", 0.1662, 0.1618, 0.6091], ["C", 0.3301, 0.4942, 0.6088], ["C", 0.4934, 0.8286, 0.6093], ["C", 0.4989, 0.3324, 0.6099], ["C", 0.6626, 0.6661, 0.6083], ["C", 0.8308, 0.9978, 0.6084], ["C", 0.6648, 0.1665, 0.6096], ["C", 0.8347, 0.5032, 0.6096], ["C", 0.9991, 0.8318, 0.61], ["C", 0.996, 0.329, 0.6089], ["Si", 0.1662, 0.6657, 0.5659], ["Si", 0.3329, 0.9995, 0.5659], ["Si", 0.1669, 0.1657, 0.566], ["Si", 0.333, 0.4992, 0.5659], ["Si", 0.4984, 0.8322, 0.566], ["Si", 0.4997, 0.3332, 0.5664], ["Si", 0.666, 0.6665, 0.5657], ["Si", 0.8331, 0.9998, 0.5657], ["Si", 0.6664, 0.1668, 0.5662], ["Si", 0.8338, 0.5008, 0.5662], ["Si", 0.9999, 0.8331, 0.5663], ["Si", 0.999, 0.3326, 0.566], ["C", 0.1667, 0.5, 0.5516], ["C", 0.3333, 0.8333, 0.5516], ["C", 0.1667, 1.0, 0.5516], ["C", 0.3333, 0.3333, 0.5516], ["C", 0.5, 0.6667, 0.5516], ["C", 0.5, 0.1667, 0.5516], ["C", 0.6667, 0.5, 0.5516], ["C", 0.8333, 0.8333, 0.5516], ["C", 0.6667, 1.0, 0.5516], ["C", 0.8333, 0.3333, 0.5516], ["C", 0.0, 0.6667, 0.5516], ["C", 0.0, 0.1667, 0.5516], ["Si", 0.1667, 0.5, 0.5086], ["Si", 0.3333, 0.8333, 0.5086], ["Si", 0.1667, 1.0, 0.5086], ["Si", 0.3333, 0.3333, 0.5086], ["Si", 0.5, 0.6667, 0.5086], ["Si", 0.5, 0.1667, 0.5086], ["Si", 0.6667, 0.5, 0.5086], ["Si", 0.8333, 0.8333, 0.5086], ["Si", 0.6667, 1.0, 0.5086], ["Si", 0.8333, 0.3333, 0.5086], ["Si", 0.0, 0.6667, 0.5086], ["Si", 0.0, 0.1667, 0.5086], ["C", 0.1667, 0.6667, 0.4942], ["C", 0.3333, 0.0, 0.4942], ["C", 0.1667, 0.1667, 0.4942], ["C", 0.3333, 0.5, 0.4942], ["C", 0.5, 0.8333, 0.4942], ["C", 0.5, 0.3333, 0.4942], ["C", 0.6667, 0.6667, 0.4942], ["C", 0.8333, 0.0, 0.4942], ["C", 0.6667, 0.1667, 0.4942], ["C", 0.8333, 0.5, 0.4942], ["C", 0.0, 0.8333, 0.4942], ["C", 0.0, 0.3333, 0.4942], ["Si", 0.1667, 0.6667, 0.4513], ["Si", 0.3333, 0.0, 0.4513], ["Si", 0.1667, 0.1667, 0.4513], ["Si", 0.3333, 0.5, 0.4513], ["Si", 0.5, 0.8333, 0.4513], ["Si", 0.5, 0.3333, 0.4513], ["Si", 0.6667, 0.6667, 0.4513], ["Si", 0.8333, 0.0, 0.4513], ["Si", 0.6667, 0.1667, 0.4513], ["Si", 0.8333, 0.5, 0.4513], ["Si", 0.0, 0.8333, 0.4513], ["Si", 0.0, 0.3333, 0.4513], ["C", 1.0, 0.5, 0.4371], ["C", 0.1667, 0.8333, 0.4371], ["C", 0.0, 0.0, 0.4371], ["C", 0.1667, 0.3333, 0.4371], ["C", 0.3333, 0.6667, 0.4371], ["C", 0.3333, 0.1667, 0.4371], ["C", 0.5, 0.5, 0.4371], ["C", 0.6667, 0.8333, 0.4371], ["C", 0.5, 1.0, 0.4371], ["C", 0.6667, 0.3333, 0.4371], ["C", 0.8333, 0.6667, 0.4371], ["C", 0.8333, 0.1667, 0.4371], ["Si", 1.0, 0.5, 0.3941], ["Si", 0.1667, 0.8333, 0.3941], ["Si", 0.0, 0.0, 0.3941], ["Si", 0.1667, 0.3333, 0.3941], ["Si", 0.3333, 0.6667, 0.3941], ["Si", 0.3333, 0.1667, 0.3941], ["Si", 0.5, 0.5, 0.3941], ["Si", 0.6667, 0.8333, 0.3941], ["Si", 0.5, 1.0, 0.3941], ["Si", 0.6667, 0.3333, 0.3941], ["Si", 0.8333, 0.6667, 0.3941], ["Si", 0.8333, 0.1667, 0.3941], ["C", 0.1667, 0.6667, 0.3797], ["C", 0.3333, 0.0, 0.3797], ["C", 0.1667, 0.1667, 0.3797], ["C", 0.3333, 0.5, 0.3797], ["C", 0.5, 0.8333, 0.3797], ["C", 0.5, 0.3333, 0.3797], ["C", 0.6667, 0.6667, 0.3797], ["C", 0.8333, 0.0, 0.3797], ["C", 0.6667, 0.1667, 0.3797], ["C", 0.8333, 0.5, 0.3797], ["C", 0.0, 0.8333, 0.3797], ["C", 0.0, 0.3333, 0.3797], ["H", 0.1667, 0.6667, 0.3554], ["H", 0.3333, 0.0, 0.3554], ["H", 0.1667, 0.1667, 0.3554], ["H", 0.3333, 0.5, 0.3554], ["H", 0.5, 0.8333, 0.3554], ["H", 0.5, 0.3333, 0.3554], ["H", 0.6667, 0.6667, 0.3554], ["H", 0.8333, 0.0, 0.3554], ["H", 0.6667, 0.1667, 0.3554], ["H", 0.8333, 0.5, 0.3554], ["H", 0.0, 0.8333, 0.3554], ["H", 0.0, 0.3333, 0.3554], ["Si", 0.0055, 0.5061, 0.9986], ["Si", 0.1649, 0.8374, 0.9995], ["Si", 0.001, 0.0043, 0.9994], ["Si", 0.1672, 0.3379, 0.0007], ["Si", 0.3375, 0.6775, 0.0004], ["Si", 0.3348, 0.1743, 0.0007], ["Si", 0.502, 0.5051, 0.0003], ["Si", 0.6673, 0.8369, 0.9991], ["Si", 0.5046, 0.0055, 0.0009], ["Si", 0.6673, 0.3388, 0.0001], ["Si", 0.8345, 0.6717, 0.9992], ["Si", 0.8356, 0.1732, 0.0005], ["C", 0.1691, 0.6739, 0.0141], ["C", 0.3347, 0.0046, 0.0132], ["C", 0.167, 0.1703, 0.0142], ["C", 0.3345, 0.5063, 0.0137], ["C", 0.5037, 0.8398, 0.0148], ["C", 0.5009, 0.3377, 0.0148], ["C", 0.6685, 0.6712, 0.014], ["C", 0.8349, 0.0038, 0.0134], ["C", 0.6679, 0.1721, 0.0147], ["C", 0.8359, 0.5047, 0.0131], ["C", 0.0004, 0.838, 0.0141], ["C", 0.0022, 0.3384, 0.0145], ["Si", 0.1669, 0.6679, 0.057], ["Si", 0.3334, 0.0005, 0.057], ["Si", 0.1664, 0.167, 0.0573], ["Si", 0.3334, 0.5012, 0.0571], ["Si", 0.5007, 0.8344, 0.0575], ["Si", 0.5002, 0.334, 0.0575], ["Si", 0.6671, 0.6675, 0.057], ["Si", 0.8336, 0.0003, 0.0568], ["Si", 0.6668, 0.1676, 0.0574], ["Si", 0.8339, 0.5008, 0.0566], ["Si", 0.9999, 0.8339, 0.0571], ["Si", 0.0004, 0.3343, 0.0572], ["C", 0.1667, 0.5, 0.0714], ["C", 0.3333, 0.8333, 0.0714], ["C", 0.1667, 1.0, 0.0714], ["C", 0.3333, 0.3333, 0.0714], ["C", 0.5, 0.6667, 0.0714], ["C", 0.5, 0.1667, 0.0714], ["C", 0.6667, 0.5, 0.0714], ["C", 0.8333, 0.8333, 0.0714], ["C", 0.6667, 1.0, 0.0714], ["C", 0.8333, 0.3333, 0.0714], ["C", 0.0, 0.6667, 0.0714], ["C", 0.0, 0.1667, 0.0714], ["Si", 0.1667, 0.5, 0.1145], ["Si", 0.3333, 0.8333, 0.1145], ["Si", 0.1667, 1.0, 0.1145], ["Si", 0.3333, 0.3333, 0.1145], ["Si", 0.5, 0.6667, 0.1145], ["Si", 0.5, 0.1667, 0.1145], ["Si", 0.6667, 0.5, 0.1145], ["Si", 0.8333, 0.8333, 0.1145], ["Si", 0.6667, 1.0, 0.1145], ["Si", 0.8333, 0.3333, 0.1145], ["Si", 0.0, 0.6667, 0.1145], ["Si", 0.0, 0.1667, 0.1145], ["C", 0.1667, 0.6667, 0.1288], ["C", 0.3333, 0.0, 0.1288], ["C", 0.1667, 0.1667, 0.1288], ["C", 0.3333, 0.5, 0.1288], ["C", 0.5, 0.8333, 0.1288], ["C", 0.5, 0.3333, 0.1288], ["C", 0.6667, 0.6667, 0.1288], ["C", 0.8333, 0.0, 0.1288], ["C", 0.6667, 0.1667, 0.1288], ["C", 0.8333, 0.5, 0.1288], ["C", 0.0, 0.8333, 0.1288], ["C", 0.0, 0.3333, 0.1288], ["Si", 0.1667, 0.6667, 0.1717], ["Si", 0.3333, 0.0, 0.1717], ["Si", 0.1667, 0.1667, 0.1717], ["Si", 0.3333, 0.5, 0.1717], ["Si", 0.5, 0.8333, 0.1717], ["Si", 0.5, 0.3333, 0.1717], ["Si", 0.6667, 0.6667, 0.1717], ["Si", 0.8333, 0.0, 0.1717], ["Si", 0.6667, 0.1667, 0.1717], ["Si", 0.8333, 0.5, 0.1717], ["Si", 0.0, 0.8333, 0.1717], ["Si", 0.0, 0.3333, 0.1717], ["C", 1.0, 0.5, 0.1859], ["C", 0.1667, 0.8333, 0.1859], ["C", 0.0, 0.0, 0.1859], ["C", 0.1667, 0.3333, 0.1859], ["C", 0.3333, 0.6667, 0.1859], ["C", 0.3333, 0.1667, 0.1859], ["C", 0.5, 0.5, 0.1859], ["C", 0.6667, 0.8333, 0.1859], ["C", 0.5, 1.0, 0.1859], ["C", 0.6667, 0.3333, 0.1859], ["C", 0.8333, 0.6667, 0.1859], ["C", 0.8333, 0.1667, 0.1859], ["Si", 1.0, 0.5, 0.229], ["Si", 0.1667, 0.8333, 0.229], ["Si", 0.0, 0.0, 0.229], ["Si", 0.1667, 0.3333, 0.229], ["Si", 0.3333, 0.6667, 0.229], ["Si", 0.3333, 0.1667, 0.229], ["Si", 0.5, 0.5, 0.229], ["Si", 0.6667, 0.8333, 0.229], ["Si", 0.5, 1.0, 0.229], ["Si", 0.6667, 0.3333, 0.229], ["Si", 0.8333, 0.6667, 0.229], ["Si", 0.8333, 0.1667, 0.229], ["C", 0.1667, 0.6667, 0.2433], ["C", 0.3333, 0.0, 0.2433], ["C", 0.1667, 0.1667, 0.2433], ["C", 0.3333, 0.5, 0.2433], ["C", 0.5, 0.8333, 0.2433], ["C", 0.5, 0.3333, 0.2433], ["C", 0.6667, 0.6667, 0.2433], ["C", 0.8333, 0.0, 0.2433], ["C", 0.6667, 0.1667, 0.2433], ["C", 0.8333, 0.5, 0.2433], ["C", 0.0, 0.8333, 0.2433], ["C", 0.0, 0.3333, 0.2433], ["H", 0.1667, 0.6667, 0.2676], ["H", 0.3333, 0.0, 0.2676], ["H", 0.1667, 0.1667, 0.2676], ["H", 0.3333, 0.5, 0.2676], ["H", 0.5, 0.8333, 0.2676], ["H", 0.5, 0.3333, 0.2676], ["H", 0.6667, 0.6667, 0.2676], ["H", 0.8333, 0.0, 0.2676], ["H", 0.6667, 0.1667, 0.2676], ["H", 0.8333, 0.5, 0.2676], ["H", 0.0, 0.8333, 0.2676], ["H", 0.0, 0.3333, 0.2676], ["O", 0.7564, 0.3638, 0.7935], ["O", 0.6839, 0.02, 0.9093], ["O", 0.0859, 0.0936, 0.7196], ["O", 0.7487, 0.6113, 0.7792], ["O", 0.1661, 0.6134, 0.7188], ["O", 0.563, 0.0208, 0.7229], ["O", 0.6565, 0.3338, 0.9626], ["O", 0.0021, 0.4891, 0.6617], ["O", 0.6965, 0.5958, 0.7216], ["Sm", 0.192, 0.5228, 0.9326], ["O", 0.4471, 0.1635, 0.7797], ["Hf", 0.4628, 0.9989, 0.7614], ["O", 0.1836, 0.4696, 0.7785], ["O", 0.3597, 0.8726, 0.9103], ["O", 0.3393, 0.1492, 0.6615], ["Hf", 0.1271, 0.747, 0.7467], ["Sm", 0.421, 0.5105, 0.869], ["O", 0.9649, 0.701, 0.8957], ["Hf", 0.7036, 0.1977, 0.933], ["O", 0.2092, 0.9753, 0.8339], ["O", 0.0098, 0.008, 0.9612], ["Hf", 0.7315, 0.1857, 0.8211], ["O", 0.2468, 0.4996, 0.8403], ["O", 0.0044, 0.576, 0.7732], ["Sm", 0.5532, 0.1857, 0.6922], ["Hf", 0.8796, 0.5825, 0.8082], ["O", 0.0295, 0.515, 0.9625], ["Hf", 0.1556, 0.1849, 0.9316], ["O", 0.815, 0.8893, 0.7877], ["Hf", 0.3409, 0.0127, 0.9357], ["Sm", 0.3883, 0.8201, 0.6928], ["O", 0.9957, 0.0737, 0.8435], ["Hf", 0.6272, 0.6812, 0.6887], ["O", 0.4781, 0.6926, 0.7168], ["O", 0.6846, 0.3557, 0.6606], ["Hf", 0.9385, 0.4687, 0.8738], ["O", 0.3321, 0.1796, 0.9625], ["Sm", 0.931, 0.3566, 0.757], ["Hf", 0.8592, 0.0564, 0.879], ["O", 0.9079, 0.7657, 0.8326], ["Sm", 0.6149, 0.3973, 0.7571], ["O", 0.3076, 0.6333, 0.6609], ["O", 0.5057, 0.498, 0.9635], ["Hf", 0.2602, 0.2334, 0.7448], ["O", 0.5052, 0.5174, 0.661], ["Sm", 0.1165, 0.2926, 0.8191], ["Hf", 0.7841, 0.6807, 0.8708], ["Hf", 0.9095, 0.0784, 0.6937], ["O", 0.1694, 0.0061, 0.9133], ["O", 0.8289, 0.1819, 0.9639], ["Hf", 0.8399, 0.7798, 0.7489], ["O", 0.8292, 0.3646, 0.9094], ["O", 0.0311, 0.8411, 0.7734], ["O", 0.7909, 0.5039, 0.8507], ["O", 0.4939, 0.9977, 0.6602], ["O", 0.6235, 0.5269, 0.8973], ["O", 0.3502, 0.3151, 0.8395], ["Hf", 0.5281, 0.3864, 0.9305], ["O", 0.8533, 0.8725, 0.898], ["O", 0.7117, 0.003, 0.8444], ["O", 0.7505, 0.3595, 0.7247], ["O", 0.9734, 0.2798, 0.7122], ["O", 0.995, 0.003, 0.6609], ["Sm", 0.1609, 0.9777, 0.6891], ["O", 0.2871, 0.9239, 0.7235], ["Hf", 0.6387, 0.8418, 0.8131], ["O", 0.0198, 0.2039, 0.9052], ["O", 0.7894, 0.8855, 0.7155], ["O", 0.6538, 0.8334, 0.9623], ["O", 0.4261, 0.6469, 0.9081], ["Hf", 0.0278, 0.9569, 0.8113], ["O", 0.5571, 0.179, 0.8408], ["O", 0.6072, 0.0074, 0.7915], ["O", 0.3489, 0.697, 0.9631], ["Hf", 0.9745, 0.8262, 0.9312], ["O", 0.4633, 0.6919, 0.7905], ["Hf", 0.3843, 0.1659, 0.8237], ["O", 0.4204, 0.2299, 0.7237], ["O", 0.8259, 0.1459, 0.6607], ["O", 0.1673, 0.3321, 0.9629], ["O", 0.2998, 0.8037, 0.7751], ["O", 0.5093, 0.189, 0.9165], ["Sm", 0.2149, 0.8068, 0.8694], ["O", 0.9817, 0.7559, 0.7177], ["O", 0.3737, 0.803, 0.8404], ["O", 0.4225, 0.4208, 0.7665], ["Hf", 0.5163, 0.8266, 0.9304], ["O", 0.6255, 0.6999, 0.8475], ["O", 0.9001, 0.2823, 0.8536], ["Sm", 0.8565, 0.5383, 0.6908], ["O", 0.1753, 0.8199, 0.6606], ["O", 0.1333, 0.5814, 0.891], ["Hf", 0.146, 0.4482, 0.6895], ["O", 0.6574, 0.838, 0.6596], ["O", 0.8082, 0.6731, 0.6609], ["Hf", 0.255, 0.6503, 0.8124], ["O", 0.3352, 0.3394, 0.9111], ["O", 0.1694, 0.1504, 0.7878], ["O", 0.5079, 0.0076, 0.9623], ["O", 0.9093, 0.2228, 0.7939], ["O", 0.0689, 0.625, 0.8335], ["O", 0.8453, 0.6879, 0.962], ["Hf", 0.3685, 0.5624, 0.7536], ["O", 0.1523, 0.3161, 0.6592], ["O", 0.2571, 0.3993, 0.7217], ["O", 0.1603, 0.851, 0.9615]]}, "structure_after_r2scan": {"lattice_angstrom": [[9.228, 5.328, 0.0], [-9.228, 5.328, 0.0], [0.0, 0.0, 43.984]], "sites_fractional": [["Si", 0.9988, 0.4941, 0.622], ["Si", 0.1678, 0.828, 0.6236], ["Si", 0.9967, 0.9979, 0.623], ["Si", 0.1628, 0.3248, 0.6216], ["Si", 0.324, 0.6537, 0.6229], ["Si", 0.3351, 0.1633, 0.6232], ["Si", 0.4977, 0.498, 0.6236], ["Si", 0.6613, 0.8321, 0.6229], ["Si", 0.4982, 0.0002, 0.6219], ["Si", 0.6697, 0.3373, 0.6226], ["Si", 0.8276, 0.6684, 0.6236], ["Si", 0.8291, 0.1612, 0.623], ["C", 0.1638, 0.6616, 0.6084], ["C", 0.3311, 0.9964, 0.6082], ["C", 0.1659, 0.161, 0.6087], ["C", 0.3303, 0.4933, 0.6085], ["C", 0.493, 0.8282, 0.6096], ["C", 0.5, 0.3329, 0.6093], ["C", 0.6625, 0.666, 0.6086], ["C", 0.8301, 0.996, 0.6085], ["C", 0.666, 0.1672, 0.6087], ["C", 0.8351, 0.5034, 0.6091], ["C", 0.9995, 0.8316, 0.6102], ["C", 0.9966, 0.3274, 0.6082], ["Si", 0.1663, 0.666, 0.5657], ["Si", 0.3327, 0.9993, 0.5657], ["Si", 0.1666, 0.1653, 0.5658], ["Si", 0.333, 0.4989, 0.5657], ["Si", 0.4982, 0.8319, 0.5661], ["Si", 0.4999, 0.3333, 0.5661], ["Si", 0.666, 0.6666, 0.5659], ["Si", 0.8329, 0.9991, 0.5658], ["Si", 0.6666, 0.167, 0.5658], ["Si", 0.8339, 0.5011, 0.566], ["Si", 0.0, 0.8331, 0.5664], ["Si", 0.9991, 0.3321, 0.5656], ["C", 0.1667, 0.5, 0.5516], ["C", 0.3333, 0.8333, 0.5516], ["C", 0.1667, 1.0, 0.5516], ["C", 0.3333, 0.3333, 0.5516], ["C", 0.5, 0.6667, 0.5516], ["C", 0.5, 0.1667, 0.5516], ["C", 0.6667, 0.5, 0.5516], ["C", 0.8333, 0.8333, 0.5516], ["C", 0.6667, 1.0, 0.5516], ["C", 0.8333, 0.3333, 0.5516], ["C", 0.0, 0.6667, 0.5516], ["C", 0.0, 0.1667, 0.5516], ["Si", 0.1667, 0.5, 0.5086], ["Si", 0.3333, 0.8333, 0.5086], ["Si", 0.1667, 1.0, 0.5086], ["Si", 0.3333, 0.3333, 0.5086], ["Si", 0.5, 0.6667, 0.5086], ["Si", 0.5, 0.1667, 0.5086], ["Si", 0.6667, 0.5, 0.5086], ["Si", 0.8333, 0.8333, 0.5086], ["Si", 0.6667, 1.0, 0.5086], ["Si", 0.8333, 0.3333, 0.5086], ["Si", 0.0, 0.6667, 0.5086], ["Si", 0.0, 0.1667, 0.5086], ["C", 0.1667, 0.6667, 0.4942], ["C", 0.3333, 0.0, 0.4942], ["C", 0.1667, 0.1667, 0.4942], ["C", 0.3333, 0.5, 0.4942], ["C", 0.5, 0.8333, 0.4942], ["C", 0.5, 0.3333, 0.4942], ["C", 0.6667, 0.6667, 0.4942], ["C", 0.8333, 0.0, 0.4942], ["C", 0.6667, 0.1667, 0.4942], ["C", 0.8333, 0.5, 0.4942], ["C", 0.0, 0.8333, 0.4942], ["C", 0.0, 0.3333, 0.4942], ["Si", 0.1667, 0.6667, 0.4513], ["Si", 0.3333, 0.0, 0.4513], ["Si", 0.1667, 0.1667, 0.4513], ["Si", 0.3333, 0.5, 0.4513], ["Si", 0.5, 0.8333, 0.4513], ["Si", 0.5, 0.3333, 0.4513], ["Si", 0.6667, 0.6667, 0.4513], ["Si", 0.8333, 0.0, 0.4513], ["Si", 0.6667, 0.1667, 0.4513], ["Si", 0.8333, 0.5, 0.4513], ["Si", 0.0, 0.8333, 0.4513], ["Si", 0.0, 0.3333, 0.4513], ["C", 1.0, 0.5, 0.4371], ["C", 0.1667, 0.8333, 0.4371], ["C", 0.0, 0.0, 0.4371], ["C", 0.1667, 0.3333, 0.4371], ["C", 0.3333, 0.6667, 0.4371], ["C", 0.3333, 0.1667, 0.4371], ["C", 0.5, 0.5, 0.4371], ["C", 0.6667, 0.8333, 0.4371], ["C", 0.5, 1.0, 0.4371], ["C", 0.6667, 0.3333, 0.4371], ["C", 0.8333, 0.6667, 0.4371], ["C", 0.8333, 0.1667, 0.4371], ["Si", 1.0, 0.5, 0.3941], ["Si", 0.1667, 0.8333, 0.3941], ["Si", 0.0, 0.0, 0.3941], ["Si", 0.1667, 0.3333, 0.3941], ["Si", 0.3333, 0.6667, 0.3941], ["Si", 0.3333, 0.1667, 0.3941], ["Si", 0.5, 0.5, 0.3941], ["Si", 0.6667, 0.8333, 0.3941], ["Si", 0.5, 1.0, 0.3941], ["Si", 0.6667, 0.3333, 0.3941], ["Si", 0.8333, 0.6667, 0.3941], ["Si", 0.8333, 0.1667, 0.3941], ["C", 0.1667, 0.6667, 0.3797], ["C", 0.3333, 0.0, 0.3797], ["C", 0.1667, 0.1667, 0.3797], ["C", 0.3333, 0.5, 0.3797], ["C", 0.5, 0.8333, 0.3797], ["C", 0.5, 0.3333, 0.3797], ["C", 0.6667, 0.6667, 0.3797], ["C", 0.8333, 0.0, 0.3797], ["C", 0.6667, 0.1667, 0.3797], ["C", 0.8333, 0.5, 0.3797], ["C", 0.0, 0.8333, 0.3797], ["C", 0.0, 0.3333, 0.3797], ["H", 0.1667, 0.6667, 0.3554], ["H", 0.3333, 0.0, 0.3554], ["H", 0.1667, 0.1667, 0.3554], ["H", 0.3333, 0.5, 0.3554], ["H", 0.5, 0.8333, 0.3554], ["H", 0.5, 0.3333, 0.3554], ["H", 0.6667, 0.6667, 0.3554], ["H", 0.8333, 0.0, 0.3554], ["H", 0.6667, 0.1667, 0.3554], ["H", 0.8333, 0.5, 0.3554], ["H", 0.0, 0.8333, 0.3554], ["H", 0.0, 0.3333, 0.3554], ["Si", 0.0055, 0.5032, 0.9989], ["Si", 0.1648, 0.834, 0.0], ["Si", 0.0006, 0.0011, 0.9996], ["Si", 0.1659, 0.3329, 0.001], ["Si", 0.3379, 0.6751, 0.0008], ["Si", 0.335, 0.1716, 0.0009], ["Si", 0.5018, 0.5026, 0.0004], ["Si", 0.6681, 0.8347, 0.9996], ["Si", 0.5049, 0.0029, 0.0013], ["Si", 0.6678, 0.3364, 0.0004], ["Si", 0.834, 0.6683, 0.9997], ["Si", 0.8355, 0.1706, 0.0007], ["C", 0.1692, 0.6712, 0.0144], ["C", 0.3348, 0.0022, 0.0133], ["C", 0.1671, 0.1669, 0.0145], ["C", 0.3338, 0.5032, 0.0136], ["C", 0.5041, 0.8375, 0.0152], ["C", 0.5011, 0.3356, 0.0148], ["C", 0.6682, 0.6686, 0.0142], ["C", 0.8353, 0.002, 0.0136], ["C", 0.6681, 0.17, 0.0148], ["C", 0.836, 0.5022, 0.0133], ["C", 0.0002, 0.8352, 0.0142], ["C", 0.0019, 0.3356, 0.0147], ["Si", 0.1668, 0.6674, 0.0571], ["Si", 0.3334, 0.0001, 0.0571], ["Si", 0.1663, 0.1663, 0.0574], ["Si", 0.3332, 0.5006, 0.057], ["Si", 0.5008, 0.834, 0.0576], ["Si", 0.5002, 0.3336, 0.0574], ["Si", 0.667, 0.667, 0.057], ["Si", 0.8338, 0.0001, 0.0569], ["Si", 0.6669, 0.1673, 0.0575], ["Si", 0.8339, 0.5003, 0.0567], ["Si", 0.9998, 0.8334, 0.0572], ["Si", 0.0003, 0.3338, 0.0573], ["C", 0.1667, 0.5, 0.0714], ["C", 0.3333, 0.8333, 0.0714], ["C", 0.1667, 1.0, 0.0714], ["C", 0.3333, 0.3333, 0.0714], ["C", 0.5, 0.6667, 0.0714], ["C", 0.5, 0.1667, 0.0714], ["C", 0.6667, 0.5, 0.0714], ["C", 0.8333, 0.8333, 0.0714], ["C", 0.6667, 1.0, 0.0714], ["C", 0.8333, 0.3333, 0.0714], ["C", 0.0, 0.6667, 0.0714], ["C", 0.0, 0.1667, 0.0714], ["Si", 0.1667, 0.5, 0.1145], ["Si", 0.3333, 0.8333, 0.1145], ["Si", 0.1667, 1.0, 0.1145], ["Si", 0.3333, 0.3333, 0.1145], ["Si", 0.5, 0.6667, 0.1145], ["Si", 0.5, 0.1667, 0.1145], ["Si", 0.6667, 0.5, 0.1145], ["Si", 0.8333, 0.8333, 0.1145], ["Si", 0.6667, 1.0, 0.1145], ["Si", 0.8333, 0.3333, 0.1145], ["Si", 0.0, 0.6667, 0.1145], ["Si", 0.0, 0.1667, 0.1145], ["C", 0.1667, 0.6667, 0.1288], ["C", 0.3333, 0.0, 0.1288], ["C", 0.1667, 0.1667, 0.1288], ["C", 0.3333, 0.5, 0.1288], ["C", 0.5, 0.8333, 0.1288], ["C", 0.5, 0.3333, 0.1288], ["C", 0.6667, 0.6667, 0.1288], ["C", 0.8333, 0.0, 0.1288], ["C", 0.6667, 0.1667, 0.1288], ["C", 0.8333, 0.5, 0.1288], ["C", 0.0, 0.8333, 0.1288], ["C", 0.0, 0.3333, 0.1288], ["Si", 0.1667, 0.6667, 0.1717], ["Si", 0.3333, 0.0, 0.1717], ["Si", 0.1667, 0.1667, 0.1717], ["Si", 0.3333, 0.5, 0.1717], ["Si", 0.5, 0.8333, 0.1717], ["Si", 0.5, 0.3333, 0.1717], ["Si", 0.6667, 0.6667, 0.1717], ["Si", 0.8333, 0.0, 0.1717], ["Si", 0.6667, 0.1667, 0.1717], ["Si", 0.8333, 0.5, 0.1717], ["Si", 0.0, 0.8333, 0.1717], ["Si", 0.0, 0.3333, 0.1717], ["C", 1.0, 0.5, 0.1859], ["C", 0.1667, 0.8333, 0.1859], ["C", 0.0, 0.0, 0.1859], ["C", 0.1667, 0.3333, 0.1859], ["C", 0.3333, 0.6667, 0.1859], ["C", 0.3333, 0.1667, 0.1859], ["C", 0.5, 0.5, 0.1859], ["C", 0.6667, 0.8333, 0.1859], ["C", 0.5, 1.0, 0.1859], ["C", 0.6667, 0.3333, 0.1859], ["C", 0.8333, 0.6667, 0.1859], ["C", 0.8333, 0.1667, 0.1859], ["Si", 1.0, 0.5, 0.229], ["Si", 0.1667, 0.8333, 0.229], ["Si", 0.0, 0.0, 0.229], ["Si", 0.1667, 0.3333, 0.229], ["Si", 0.3333, 0.6667, 0.229], ["Si", 0.3333, 0.1667, 0.229], ["Si", 0.5, 0.5, 0.229], ["Si", 0.6667, 0.8333, 0.229], ["Si", 0.5, 1.0, 0.229], ["Si", 0.6667, 0.3333, 0.229], ["Si", 0.8333, 0.6667, 0.229], ["Si", 0.8333, 0.1667, 0.229], ["C", 0.1667, 0.6667, 0.2433], ["C", 0.3333, 0.0, 0.2433], ["C", 0.1667, 0.1667, 0.2433], ["C", 0.3333, 0.5, 0.2433], ["C", 0.5, 0.8333, 0.2433], ["C", 0.5, 0.3333, 0.2433], ["C", 0.6667, 0.6667, 0.2433], ["C", 0.8333, 0.0, 0.2433], ["C", 0.6667, 0.1667, 0.2433], ["C", 0.8333, 0.5, 0.2433], ["C", 0.0, 0.8333, 0.2433], ["C", 0.0, 0.3333, 0.2433], ["H", 0.1667, 0.6667, 0.2676], ["H", 0.3333, 0.0, 0.2676], ["H", 0.1667, 0.1667, 0.2676], ["H", 0.3333, 0.5, 0.2676], ["H", 0.5, 0.8333, 0.2676], ["H", 0.5, 0.3333, 0.2676], ["H", 0.6667, 0.6667, 0.2676], ["H", 0.8333, 0.0, 0.2676], ["H", 0.6667, 0.1667, 0.2676], ["H", 0.8333, 0.5, 0.2676], ["H", 0.0, 0.8333, 0.2676], ["H", 0.0, 0.3333, 0.2676], ["O", 0.7674, 0.3606, 0.7943], ["O", 0.6849, 0.0155, 0.91], ["O", 0.0639, 0.086, 0.7216], ["O", 0.7616, 0.6075, 0.7795], ["O", 0.0982, 0.5756, 0.718], ["O", 0.5768, 0.0232, 0.723], ["O", 0.6567, 0.33, 0.9628], ["O", 0.0035, 0.4828, 0.6594], ["O", 0.6972, 0.5919, 0.7225], ["Sm", 0.1961, 0.5139, 0.9332], ["O", 0.4505, 0.1425, 0.7777], ["Hf", 0.4683, 0.9783, 0.7604], ["O", 0.1851, 0.4513, 0.779], ["O", 0.3644, 0.8688, 0.9113], ["O", 0.3445, 0.1562, 0.6601], ["Hf", 0.1265, 0.7384, 0.7464], ["Sm", 0.426, 0.5061, 0.8685], ["O", 0.9679, 0.6927, 0.8972], ["Hf", 0.7036, 0.193, 0.9335], ["O", 0.211, 0.9677, 0.8327], ["O", 0.0104, 0.0017, 0.9615], ["Hf", 0.733, 0.1737, 0.8208], ["O", 0.2472, 0.4984, 0.8404], ["O", 0.0358, 0.5826, 0.7792], ["Sm", 0.5506, 0.191, 0.6922], ["Hf", 0.886, 0.5764, 0.8096], ["O", 0.0282, 0.5107, 0.9629], ["Hf", 0.1545, 0.1756, 0.9317], ["O", 0.8166, 0.8792, 0.7889], ["Hf", 0.3425, 0.0073, 0.9365], ["Sm", 0.4012, 0.8222, 0.6902], ["O", 0.9892, 0.0538, 0.845], ["Hf", 0.63, 0.6736, 0.6887], ["O", 0.4745, 0.6802, 0.7163], ["O", 0.6881, 0.3574, 0.6596], ["Hf", 0.9418, 0.4602, 0.874], ["O", 0.3332, 0.1758, 0.9626], ["Sm", 0.9397, 0.3552, 0.7561], ["Hf", 0.8557, 0.0412, 0.8806], ["O", 0.9165, 0.7576, 0.8342], ["Sm", 0.6145, 0.3892, 0.759], ["O", 0.3018, 0.6246, 0.6605], ["O", 0.5042, 0.4951, 0.9636], ["Hf", 0.2408, 0.2321, 0.7455], ["O", 0.5044, 0.5128, 0.6608], ["Sm", 0.1121, 0.2806, 0.8214], ["Hf", 0.7899, 0.6721, 0.8724], ["Hf", 0.8929, 0.0655, 0.6928], ["O", 0.1711, 0.9994, 0.9136], ["O", 0.829, 0.1778, 0.9641], ["Hf", 0.8421, 0.777, 0.7488], ["O", 0.8341, 0.3555, 0.9097], ["O", 0.0365, 0.8326, 0.7741], ["O", 0.7919, 0.495, 0.8515], ["O", 0.5018, 0.0074, 0.6592], ["O", 0.6291, 0.5187, 0.8984], ["O", 0.3497, 0.3034, 0.8386], ["Hf", 0.5263, 0.3799, 0.9315], ["O", 0.8534, 0.863, 0.8997], ["O", 0.7109, 0.9951, 0.8456], ["O", 0.7465, 0.3544, 0.7246], ["O", 0.9625, 0.2679, 0.7096], ["O", 0.9924, 0.002, 0.6611], ["Sm", 0.1719, 0.9924, 0.6911], ["O", 0.2923, 0.9079, 0.7242], ["Hf", 0.639, 0.8323, 0.8141], ["O", 0.02, 0.1942, 0.9047], ["O", 0.7796, 0.8728, 0.7158], ["O", 0.6583, 0.8318, 0.9629], ["O", 0.4356, 0.6481, 0.9085], ["Hf", 0.0256, 0.9456, 0.8116], ["O", 0.5541, 0.1682, 0.8382], ["O", 0.6108, 0.9922, 0.7914], ["O", 0.3521, 0.6966, 0.9636], ["Hf", 0.9771, 0.8178, 0.9325], ["O", 0.4715, 0.6692, 0.7934], ["Hf", 0.381, 0.1548, 0.8211], ["O", 0.3738, 0.1978, 0.722], ["O", 0.8209, 0.1425, 0.6597], ["O", 0.1627, 0.3185, 0.9635], ["O", 0.3174, 0.7607, 0.7671], ["O", 0.509, 0.1834, 0.9169], ["Sm", 0.2207, 0.8061, 0.8692], ["O", 0.9854, 0.7623, 0.7187], ["O", 0.3721, 0.8012, 0.8351], ["O", 0.4188, 0.4122, 0.7651], ["Hf", 0.5205, 0.8241, 0.9314], ["O", 0.6381, 0.6983, 0.8487], ["O", 0.9038, 0.2766, 0.8525], ["Sm", 0.8721, 0.5407, 0.6912], ["O", 0.1794, 0.8231, 0.6608], ["O", 0.137, 0.5727, 0.8907], ["Hf", 0.137, 0.4386, 0.6882], ["O", 0.6516, 0.8344, 0.6606], ["O", 0.8087, 0.6735, 0.661], ["Hf", 0.2424, 0.6343, 0.8106], ["O", 0.3342, 0.3354, 0.9118], ["O", 0.1723, 0.1394, 0.7887], ["O", 0.509, 0.0048, 0.9629], ["O", 0.9048, 0.2053, 0.7931], ["O", 0.0687, 0.6137, 0.8359], ["O", 0.8435, 0.6807, 0.9625], ["Hf", 0.3736, 0.5641, 0.7547], ["O", 0.1532, 0.312, 0.6586], ["O", 0.2442, 0.4022, 0.7228], ["O", 0.1609, 0.8457, 0.962]]}, "definitions": "The barrier for holes is the channel's valence edge less the insulator's, and that for electrons is the insulator's conduction edge less the channel's. By our own rule, the glass's valence edge passes over one filled level for every 20 anions, which in oxides usually puts it 0.2 to 0.7 eV under the highest, and with nitrogen can put it further. Its conduction edge passes over up to as many empty levels that are spread over fewer than ten atoms.", "run_times": ["r²SCAN and HSE06 on the channel's crystal in our DFT code (8 atoms): 8 s on 16 vCPUs (Intel Xeon).", "melt, quench and vibrations of the glass with PET-MAD, 6 runs (97 atoms): 1,700 to 1,896 s each on 4 vCPUs (AMD EPYC).", "r²SCAN relaxation of the glass in our DFT code, 6 runs (97 atoms): 146 to 876 s each on 16 vCPUs (AMD EPYC, Intel Xeon).", "levels of the glass in our DFT code, once with HSE06 and twice with dielectric-dependent PBE0, 6 runs (97 atoms): 410 to 712 s each on 16 vCPUs (AMD EPYC, Intel Xeon).", "melt and quench of the insulator on the channel with PET-MAD, 10 runs (274 atoms): 766 to 1,724 s each on 16 vCPUs (AMD EPYC, Intel Xeon).", "r²SCAN relaxation of the stack in our DFT code, 10 runs (370 atoms): 280 to 985 s each on 16 vCPUs (Intel Xeon)."]}